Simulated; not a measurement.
{"formula": "Sc5Se6", "space_group": "C2/m", "property": "surface energy and work function", "of": {"face": "(1 3 1)", "termination": "Sc5Se6, with Sc5Se6 at 2.71 Å beneath it as cut"}, "method": {"name": "r²SCAN on a slab", "program": "dft", "known_error": "In our r²SCAN tests, work functions were 0.2 eV too low on average and up to 0.7 (37 faces of 16 crystals), and five elements' mean surface energies within 21% of measurement; compounds' are untested."}, "notes": ["The surface stress is rough: in our test on one face of a metal, it went from 0.8 to 1.9 N/m with the mesh and the thickness.", "The cut breaks 11.3 Sc–Se (2.69 to 2.74 Å) bonds per nm², for the two new faces together.", "The slab is bare and stoichiometric. A learned potential (PET-OMat) chose its cut and starting positions, from which r²SCAN relaxed it. A reconstruction may have been missed, and no other thickness was tried."], "values": {"surface_energy_J_per_m2": 0.5, "work_function_eV": 3.32, "tensile_surface_stress_averaged_over_directions_N_per_m": 1.3, "outer_atoms_move_out_from_slab_middle_A": {"Se": {"least": 0.09, "greatest": 0.38}, "Sc": -0.22}}, "structure": {"cell": {"a": 6.651, "b": 11.497, "c": 6.654, "beta": 109.53}, "sites": [["Sc", "2a", 0, 0, 0], ["Sc", "4g", 0, 0.3354, 0], ["Sc", "4h", 0, 0.1648, 0.5], ["Se", "4i", 0.2521, 0, 0.7463], ["Se", "8j", 0.2486, 0.3341, 0.7491]], "relaxed_in": "r²SCAN", "starting_structure": "a calculated one from the Alexandria database", "slab": {"atoms": 44, "thickness_A": 10.8, "surface_cell": {"a": 8.58, "b": 10.87, "gamma": 71.5}}}, "ground_state": {"method": "r²SCAN", "program": "dft", "energy_above_hull_meV_per_atom": 0, "magnetic_order": "none"}, "run_times": {"this_property": ["The learned potential PET-OMat, first guess at the structure, which DFT may not use (11 atoms): 10 s on 4 vCPUs (AMD EPYC).", "The learned potential PET-OMat, screening and relaxations of candidate slabs, 3 runs (at most 112 atoms): from 23 s (1 face) to 4.2 min (17 faces) on 16 vCPUs, summing to 5.1 min.", "r²SCAN relaxation in a fixed cell, 3 runs (cell with vacuum, 4 steps): from 38 s (22 atoms, 36 k-points) to 66 s (44 atoms, 20 k-points) on 16 vCPUs (AMD EPYC), summing to 2.8 min.", "r²SCAN single point (44 atoms, 40 k-points, cell with vacuum): 5.1 min on 4 vCPUs (Intel Xeon).", "r²SCAN single point (11 atoms, 960 k-points): 4 s on one H100 GPU.", "r²SCAN single point, 4 runs: from 28 s (11 atoms, 891 k-points) to 75 s (44 atoms, 35 k-points, cell with vacuum) on 16 vCPUs (AMD EPYC), summing to 3.3 min.", "Together these used 3.3 vCPU-hours and 4 s of an H100.", "These runs were for 3 cuts of its faces together."]}}